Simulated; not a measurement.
{"formula": "Ag2MnGeS4", "space_group": "I-4", "property": "surface energy and band edges", "of": {"face": "(1 1 2)", "terminations": ["half a plane of S, with Ag2MnGe at 2.23 Å beneath it as cut", "half a plane of S, with S at 0.17 Å and 2 S at 0.31 Å beneath it as cut"]}, "method": {"name": "r²SCAN on a slab", "program": "dft"}, "notes": ["The cut leaves half of one plane on each side, and a face that ends in a whole plane can have very different values.", "The cut breaks 5.5 Ag–S (2.54 to 2.58 Å), 2.7 Mn–S (2.41 Å) and 0.9 Ge–S (2.23 Å) bonds per nm², for the two new faces together.", "The slab's two sides differ, so its energy and stress are their means, and any pair of numbers is in the order of the terminations.", "The slab is bare and stoichiometric. A learned potential (PET-OMat) chose its cut.", "The remaining notes are on the crystal's structure and ground state.", "r²SCAN can choose the wrong magnetic order, or give one to a crystal that really has none."], "caution": "Some of these results are doubtful; see the notes after them.", "values": {"mean_surface_energy_J_per_m2": null, "ionisation_energy_eV": null, "electron_affinity_eV": null}, "structure": {"cell": {"a": 5.735, "c": 10.742}, "sites": [["Ag", "2a", 0, 0, 0], ["Ag", "2c", 0, 0.5, 0.25], ["Mn", "2b", 0, 0, 0.5], ["Ge", "2d", 0, 0.5, 0.75], ["S", "8g", 0.2147, 0.2654, 0.6301]], "relaxed_in": "r²SCAN", "starting_structure": "a calculated one, made by putting other elements into a structure from the Materials Project or the Crystallography Open Database and relaxing it with the learned potential PET-OMat", "slab": {"atoms": 96, "thickness_A": 19.4, "surface_cell": {"a": 8.11, "b": 13.46, "gamma": 90.0}}}, "ground_state": {"method": "r²SCAN", "program": "dft", "energy_above_hull_meV_per_atom": 0, "magnetic_order": "antiferromagnetic"}, "notes_on_the_results": {"notes": ["As cut, the slab has an electric field inside, from a polar cut or from charge that passes between its sides, and it wasn't relaxed. Another termination of this face needn't have one. Such a field tilts a slab's levels, and makes its energy depend on its thickness. So its figures are unreliable, and none is given as a value.", "The remaining notes are on the crystal's structure and ground state.", "Without a U, the gap in r²SCAN of a compound with moments on an open d shell can be several times too narrow."], "on_the_method": {"known_error": "None applies, since it gives no value."}}, "run_times": {"this_property": ["The learned potential PET-OMat, first guess at the structure, which DFT may not use (16 atoms): 9 s on 4 vCPUs (AMD EPYC).", "The learned potential PET-OMat, screening and relaxations of candidate slabs, 6 runs: from 61 s (at most 96 atoms, 1 face) to 8.6 min (at most 96 atoms, 13 faces) on 16 vCPUs, summing to 16 min.", "r²SCAN single point, 21 runs (spin-polarised): from 34 s (32 atoms, 16 k-points, cell with vacuum) to 31 min (96 atoms, 35 k-points, cell with vacuum) on 16 vCPUs, summing to 2.0 h.", "r²SCAN single point, 6 runs (16 atoms, spin-polarised): from 21 s (36 k-points) to 55 s (108 k-points) on 4 vCPUs, summing to 3.6 min.", "r²SCAN single point (48 atoms, 12 k-points, spin-polarised, cell with vacuum): 5 s on one H100 GPU.", "r²SCAN single point, 2 runs (128 atoms, 25 k-points, spin-polarised, cell with vacuum): 20 to 22 min each on 32 vCPUs (Intel Xeon).", "r²SCAN relaxation in a fixed cell, 4 runs (spin-polarised, cell with vacuum): from 60 s (48 atoms, 4 k-points, 9 steps) to 5.3 min (80 atoms, 9 k-points, 6 steps) on 16 vCPUs, summing to 10 min.", "r²SCAN single point with band energies, 2 runs (80 atoms, bands at 17 k-points, spin-polarised, cell with vacuum): 5.6 min (6 k-points) and 7.9 min (12 k-points) on 16 vCPUs (AMD EPYC).", "r²SCAN single point with band energies (16 atoms, 18 k-points, bands at 1 k-point, spin-polarised): 18 s on 4 vCPUs (AMD EPYC).", "HSE06 single point with band energies (16 atoms, 18 k-points, bands at 4 k-points, spin-polarised): 68 s on 16 vCPUs (Intel Xeon).", "HSE06 single point, 2 runs (48 atoms, 4 k-points, spin-polarised, cell with vacuum): 3.5 to 7.8 min each on 16 vCPUs.", "Together these used 69 vCPU-hours and 5 s of an H100.", "These runs were for 9 cuts of its faces together."]}}